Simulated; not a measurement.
{"formula": "Ni2AuZn3", "space_group": "P4/mmm", "property": "relaxed structure and formation energy", "method": {"name": "r²SCAN", "program": "dft", "known_error": "On alloys and other crystals with few anions or none in our tests, it missed measured formation enthalpies by 0.05 eV per atom and volumes by 1.5% on average. Its competing phases and elements may have used any of our builds. Put on one zero, their energies agreed within 0.13 meV per atom in nine of ten, but about one magnetic run in fifty ended in another state."}, "notes": ["A learned potential took the relaxation's first steps, and DFT finished it. No distortion of lower symmetry was looked for, except any that an order of spins or orbitals brings, so the crystal may be unstable against one.", "The values with spin–orbit coupling rest on a further run, with no atom moved. All the others leave it out.", "The hull is built from a list of measured and predicted phases of these elements, in the same method. Most of those were relaxed by a learned potential and then loosely by DFT, which in a few left the potential's cell as it was.", "In our tests the cohesive energies of 22 transition metals missed by 0.4 eV per atom on average, and a compound carries its elements' errors in proportion.", "The states at the Fermi level are averaged over about 0.1 eV.", "A label such as Zn1 counts that element's sites, in the structure's order.", "The formation energy is relative to ferromagnetic fcc Ni, fcc Au and hcp Zn.", "Our list of phases has no other structure of this formula, so none was compared."], "structure": {"cell": {"a": 2.75, "c": 10.292}, "sites": [["Ni", "2g", 0, 0, 0.3499], ["Au", "1a", 0, 0, 0], ["Zn", "1d", 0.5, 0.5, 0.5], ["Zn", "2h", 0.5, 0.5, 0.1993]], "relaxed_in": "r²SCAN", "before_relaxation": {"source": "a calculated one from the Alexandria database", "space_group": "P4/mmm", "cell": {"a": 2.856, "c": 9.969}, "sites": [["Ni", "2g", 0, 0, 0.3501], ["Au", "1a", 0, 0, 0], ["Zn", "1d", 0.5, 0.5, 0.5], ["Zn", "2h", 0.5, 0.5, 0.1989]]}}, "values": {"formation_energy_eV_per_atom": -0.226, "energy_above_hull_meV_per_atom": 21, "cohesive_energy_eV_per_atom": 3.08, "band_gap_eV": 0.0, "states_at_fermi_level_per_eV_per_atom": 0.36, "unenhanced_sommerfeld_coefficient_mJ_per_K2_per_mol_of_atoms": 0.84, "density_g_per_cm3": 10.89, "volume_Å3_per_atom": 12.97, "magnetic_order": "none", "formation_energy_with_spin_orbit_eV_per_atom": -0.23, "band_gap_with_spin_orbit_eV": 0.0, "states_at_fermi_level_with_spin_orbit_per_eV_per_atom": 0.36, "dimensions_of_bonding": 3, "is_polar": false, "nearest_neighbours_Å": {"Ni–Zn": 2.48, "Au–Au": 2.75}, "neighbours": {"Ni": "8 Zn (4 at 2.48 and 4 at 2.49 Å) and 4 Ni at 2.75 Å", "Au": "4 Au at 2.75 Å and 8 Zn at 2.83 Å [cuboctahedron]", "Zn1": "8 Ni at 2.48 Å and 4 Zn at 2.75 Å", "Zn2": "4 Ni at 2.49 Å, 4 Zn at 2.75 Å and 4 Au at 2.83 Å"}, "shortest_distances_of_other_pairs_Å": {"Ni–Au": 3.6}, "lowest_mixture_of_other_formulas": [{"formula": "NiZn", "space_group": "P4/mmm", "share_of_atoms": 0.667, "formation_energy_eV_per_atom": -0.254, "structure_is_from": "the Materials Project"}, {"formula": "AuZn", "space_group": "P2_13", "share_of_atoms": 0.333, "formation_energy_eV_per_atom": -0.232, "structure_is_by_analogy": true}], "energy_above_that_mixture_meV_per_atom": 21}, "notes_on_the_results": {"notes": ["The AuZn in the mixture lies 10 meV per atom below a measured form, which is in space group Pm-3m (COD 1510322).", "No lower state came from starting with parallel or opposed spins."]}, "run_times": {"relaxation_and_ground_state": ["The learned potential PET-OMat, first guess at the structure, which DFT may not use (6 atoms): 13 s on 4 vCPUs (AMD EPYC).", "r²SCAN single point, 12 runs: from 6 s (6 atoms, 392 k-points, light settings) to 27 s (12 atoms, 200 k-points, spin-polarised, light settings) on 4 vCPUs (AMD EPYC), summing to 2.8 min.", "r²SCAN relaxation (6 atoms, 484 k-points, 6 steps): 17 s on 4 vCPUs (AMD EPYC).", "r²SCAN relaxation (6 atoms, 1,176 k-points, 6 steps): 12 s on 16 vCPUs (AMD EPYC).", "r²SCAN single point with band energies (6 atoms, 588 k-points, bands at 255 k-points): 19 s on 4 vCPUs (AMD EPYC).", "r²SCAN single point with density of states (6 atoms, 363 k-points, 2,904-point k-mesh for the density of states): 13 s on 4 vCPUs (AMD EPYC).", "r²SCAN+SOC single point with density of states (6 atoms, 363 k-points, 2,904-point k-mesh for the density of states): 15 s on 16 vCPUs (AMD EPYC).", "Together these used 23 vCPU-minutes."]}}